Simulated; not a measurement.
{"formula": "Cr2VS4", "space_group": "Cm", "property": "effective masses", "method": {"name": "r²SCAN without spin–orbit coupling or phonons, as the bare bands' conductivity masses, averaged over each edge's carriers at 300 K", "program": "The DFT code and BoltzTraP2 26.3.1", "known_error": "We have no test on magnets, whose masses depend strongly on the functional."}, "notes": ["A carrier's mass is the harmonic mean over directions.", "The distance to the next band is the least at one k-point, among the states within 0.1 eV of the edge.", "The masses are averaged over magnetic domains.", "The moments are held in their order, which a real crystal may have lost at 300 K. Another order, even of nearly the same energy, can halve or double a heavy mass.", "The remaining notes are on the crystal's structure and ground state.", "r²SCAN can choose the wrong magnetic order, or give one to a crystal that really has none."], "caution": "Some of these results are doubtful; see the notes after them.", "values": {"electron_mass_mₑ": 1.3, "electron_masses_by_direction_mₑ": {"at 21° from [101]": 0.91, "along b": 1.6, "at 21° from [10−1]": 2.0}, "electron_density_of_states_mass_mₑ": 2.4, "effective_density_of_conduction_states_at_300_K_per_cm3": 9.5e+19, "distance_to_the_next_conduction_band_of_its_spin_eV": 0.17, "hole_mass_mₑ": 2.5, "hole_masses_by_direction_mₑ": {"along b": 1.9, "at 3° from the normal to the bc plane": 2.9, "at 3° from c": 3.2}, "hole_density_of_states_mass_mₑ": 3.5, "effective_density_of_valence_states_at_300_K_per_cm3": 1.7e+20, "distance_to_the_next_valence_band_of_its_spin_eV": 0.1}, "structure": {"cell": {"a": 12.637, "b": 3.417, "c": 6.069, "beta": 117.85}, "sites": [["Cr", "2a", 0, 0, 0], ["Cr", "2a", 0.2648, 0, 0.2825], ["V", "2a", 0.5204, 0, 0.5614], ["S", "2a", 0.1377, 0, 0.8425], ["S", "2a", 0.3807, 0, 0.7339], ["S", "2a", 0.6302, 0, 0.3092], ["S", "2a", 0.8897, 0, 0.2449]], "relaxed_in": "r²SCAN", "starting_structure": "a calculated one from the Materials Project"}, "ground_state": {"method": "r²SCAN", "program": "dft", "energy_above_hull_meV_per_atom": 45, "magnetic_order": "antiferromagnetic"}, "notes_on_the_results": {"notes": ["The gap of these bands, 0.33 eV, is well under HSE06's, 1.06, but HSE06 can overstate the gaps of such compounds, so either may be the nearer.", "The real crystal may be a metal, without these band edges.", "The magnetic cell is twice as large as the crystal's primitive cell. That folds the bands, so the next band can be the same one, brought from another wavevector.", "The remaining notes are on the crystal's structure and ground state.", "The crystal lies 45 meV per atom above another structure of this formula, one from the Materials Project in space group C2/m.", "In its magnetic order, a distortion strains the crystal by up to 0.4% and shifts atoms by up to 0.07 Å, which is averaged out in the structure that is given.", "Without a U, the gap in r²SCAN of a compound with moments on an open d shell can be several times too narrow."]}, "run_times": {"this_property": ["r²SCAN single point with band energies, 6 runs (14 atoms, 200 k-points, spin-polarised): from 19 s (bands at 1 k-point) to 91 s (bands at 320 k-points) on 16 vCPUs (AMD EPYC), summing to 5.8 min.", "BoltzTraP2, band interpolation and Boltzmann transport (14 atoms, 10 bands, 645 irreducible k-points): 14 s on 4 vCPUs (AMD EPYC).", "Together these used 93 vCPU-minutes."]}}